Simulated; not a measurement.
{"fragment": "N(CH3)2", "formula": "C2H6N", "face": "Al₃Ta(110)", "about": "Part of a network of reactions for the thermal atomic layer deposition of Al3Ta on itself. The slab was cut from the crystal at rev-vdW-DF2's lattice (a = 3.846, c = 8.550 Å), and is 8.1 Å thick, with its lowest 57% of atoms held and Al outermost. In rev-vdW-DF2 it had the lowest surface energy of 23 endings of 9 low-index faces that aren't polar, each in its smallest cell, at chemical potentials midway between those of the film's equilibria with its two neighbouring solids. In rev-vdW-DF2's tests of this slab with Cl, CO and an adatom, a finer k-mesh than the energies' moved an energy of adsorption by up to 0.01 eV (0.7%), a wider cell (where the site was the same) by 0.01 eV (0.6%), and more held layers by 0.04 eV (2.3%), where the percentages are of those energies' mean size.", "method": "Plane-wave PAW DFT. rev-vdW-DF2 made the structures and vibrations, from starts that learned potentials proposed, and r²SCAN+rVV10, optB88-vdW and RPBE are single points on those structures. optB88-vdW is close kin to rev-vdW-DF2, so their agreement shows little, and RPBE has no dispersion, so it binds large fragments too weakly. A star marks what is adsorbed. Each fragment is alone in its cell on a clean face, where a film that grows is crowded and rough. Energies are electronic, with no zero-point energy unless they say so. The slab is Al66Ta18, with its lowest 48 atoms held, in a cell of 1.40 nm² by 25 Å, with a dipole correction. Its k-mesh is 2×2 shifted for structures and 3×3 for energies, which are extrapolated from a Gaussian smearing of 0.2 eV. Each energy had a search for lower electronic states. rev-vdW-DF2's also tested for a magnet, and the other methods have spin only where it found one. Free molecules and solids were relaxed in rev-vdW-DF2 too, in cells and meshes of their own, and each method has one cutoff for them and the slab. Atoms count as bonded within 1.22 times the sum of their covalent radii plus 0.1 Å, and hollows of different stacking aren't told apart. Wavenumbers are with the slab held still, so by the reduced mass the stretch of a bond to one of its atoms is too low, by up to about half where that atom is much the lighter.", "search": "The learned potential PET-MAD relaxed 112 starts, which were made by docking it at random sites. It then tried 64 changes to the lowest. Another learned potential relaxed 144 more starts. DFT relaxed 2 of the proposed structures.", "known_errors": ["Against 9 binding energies of H, O and small molecules on Ru, Rh and Ir, derived from measurements, the mean absolute error was 0.33 eV (29% of the mean size) in rev-vdW-DF2, 0.49 (43%) in r²SCAN+rVV10, 0.33 (29%) in optB88-vdW and 0.29 (25%) in RPBE. In rev-vdW-DF2, all of them were too strong. RPBE's error is mostly that of NH₃ and two alkanes, which it binds too weakly or not at all. In rev-vdW-DF2, 7 differences between them of over 0.2 eV (0.61 on average) were 25% off, and 100% had the right sign. So rev-vdW-DF2 missed our pass mark (0.2 eV and 25%, with differences under 50% off and 85% right in sign). Trends between faces are barely tested. No measured case had a halogen, a precursor or a large ligand, or was on Mo or a compound.", "A random 75 early fragments were searched again, about three times as hard and from another seed. In rev-vdW-DF2 that found a state over 0.1 eV lower (3% of a mean formation energy) in 6 of them, by at most 0.8 eV. The larger ones among them had had about 50 to 65 starts on PET-MAD, where later ones have 112."], "first_starts_that_became_something_else_on_PET-MAD": {"CH3NCH2* + H*": 4}, "formation_energy_eV": {"reaction": "2 CH4(g) + NH3(g) → N(CH3)2* + 2.5 H2(g)", "rev-vdW-DF2": 0.61, "r²SCAN+rVV10": 0.83, "optB88-vdW": 0.52, "RPBE": 1.62, "range": "1.10 eV, 123% of their mean size (0.31 eV without RPBE)", "signs": "agree"}, "in_rev-vdW-DF2": {"bonded": "N to 2 Al", "bonds_to_the_slab_Å": {"N5–Al(s)": [2.02, 2.02]}, "own_bonds_Å": {"C1–H2": 1.1, "C1–H3": 1.1, "C1–H4": 1.1, "C1–N5": 1.48, "N5–C6": 1.48, "C6–H7": 1.1, "C6–H8": 1.1, "C6–H9": 1.1}, "bader_charge_e": -0.92, "bader_charges_e": {"C1": 0.28, "H2": 0.01, "H3": -0.0, "H4": -0.0, "N5": -1.5, "C6": 0.3, "H7": -0.01, "H8": -0.0, "H9": -0.0}, "work_function_eV": {"clean": 4.01, "with_it": 3.75}, "largest_move_of_a_slab_atom_Å": 0.13, "wavenumbers_cm-1": "106 121 141 210 244 245 261 385 465 879 1014 1077 1097 1134 1199 1379 1405 1418 1433 1440 1451 2892 2896 2946 2955 2991 2997", "poses_and_their_eV_above_it_on_the_structures_mesh": [["N to 2 Al", 0.0], ["N to 1 Al", 0.53]], "structure_Å": "C1 0.00 0.00 2.54; H2 0.00 -0.93 1.95; H3 -0.89 0.01 3.18; H4 0.90 0.02 3.18; N5 0.00 1.17 1.62; C6 0.00 2.40 2.44; H7 -0.01 3.29 1.80; H8 0.90 2.44 3.08; H9 -0.89 2.43 3.09; Al(s) -1.35 1.03 0.12; Al(s) 1.34 1.03 0.12"}, "run_times": ["a search for a fragment's poses with the learned potential PET-MAD (93 atoms): 574 s on 16 vCPUs (AMD EPYC).", "relaxations with a learned potential, and not DFT (93 atoms): 24 s on one shared H100.", "rev-vdW-DF2 relaxation of a slab, 3 runs (84 to 93 atoms): 35 to 161 s each on 16 vCPUs (AMD EPYC, Intel Xeon).", "rev-vdW-DF2 single point on a slab, with a search for lower electronic states, 3 runs (84 to 93 atoms): 18 to 460 s each on 16 vCPUs (AMD EPYC, Intel Xeon).", "r²SCAN+rVV10 single point on a slab, with a search for lower electronic states, 2 runs (84 to 93 atoms): 116 to 126 s each on 16 vCPUs (AMD EPYC).", "optB88-vdW single point on a slab, with a search for lower electronic states, 2 runs (84 to 93 atoms): 29 to 84 s each on 16 vCPUs (AMD EPYC, Intel Xeon).", "RPBE single point on a slab, with a search for lower electronic states, 2 runs (84 to 93 atoms): 28 to 35 s each on 16 vCPUs (AMD EPYC).", "rev-vdW-DF2 force constants of an adsorbate by finite differences in the DFT code, 2 runs (93 atoms): 368 to 499 s each on 16 vCPUs (AMD EPYC)."]}